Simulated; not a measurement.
{"property": "capture of carriers at a defect's level", "host": "silicon", "formula": "Si", "space_group": "Fd-3m", "defect": "Ni on a site of Si", "symbol": "Ni_Si", "level": "(-1/-2)", "series": ["Capture at the levels of Ni_Si in silicon", "Capture at the (-1/-2) level of Ni_Si in silicon, alone and with a neighbouring defect", "Capture at the (-1/-2) level of defects on a site of Si in silicon", "Capture at the (-1/-2) level of Ni on a group-IV site, in several hosts"], "method": "Every value is calculated by DFT, and not measured, in our plane-wave PAW DFT code. Each is under its method's name: the screened hybrid HSE06; DD-r²SCAN, which is r²SCAN with a share of 1/ε∞ = 0.089 of unscreened exact exchange; the middle-range hybrid HISS; or plain r²SCAN, whose gap is too narrow. The cell has 216 sites, on r²SCAN's lattice, with a shifted 2×2×2 k-mesh and smooth cutoffs centred on 360 eV (HSE06 and HISS) and 480 eV (DD-r²SCAN and r²SCAN). Each charge's start came from a search of many sites, shapes and spins in r²SCAN and HSE06. HSE06 relaxed those starts. To find two states that a downhill path joins, one charge's structure is then given the other charge and relaxed. Each method relaxed both states at those spins, and followed each along the line through the minima, with closed shells kept unpolarised. Lower electronic states were searched for at both minima's structures, and not at the other points. The points take a looser SCF tolerance than the default, which moved a test's energy by under 0.2 meV. Where the carrier leaves its orbital on the defect, the difference of the two curves is extended as a straight line. Levels have Kumagai and Oba's correction (Phys. Rev. B 89, 195205), and count from that method's own band edges. Cross-sections follow Alkauskas, Yan and Van de Walle (Phys. Rev. B 90, 075202), on each method's anharmonic curves. All take HSE06's electron–phonon coupling with the bands within 26 meV of the edge, uncorrected for the cell's charge, and a point charge's Sommerfeld factor at HSE06's harmonic mean mass. That analysis is by our own code. There is no spin–orbit coupling, dispersion term, vibrational entropy or narrowing of the gap by vibrations.", "lab_check": {"result": "This kind missed most of the marks that were set before it was compared with measurements. Only its levels passed. The figures are HSE06's, mostly for Si, Ge and GaN, and no gate oxide or silicon nitride was checked.", "levels": "Passed in HSE06 and DD-r²SCAN, and missed in the other two. 55 of 57 were found, and missed by 0.13 eV on average (10% of the gap), and by up to 0.67. DD-r²SCAN's missed by 0.13, HISS's by 0.18 and r²SCAN's by 0.28. Differences within a host missed by 0.14 eV, which is 90% of their mean size, though those over 0.2 eV had the right sign in 93% of pairs. The only three in oxides (Ga₂O₃ and ZnO) were all about 0.4 eV too shallow (34 to 71% of their depth). HSE06's gaps of GaN and AlN are 8% too narrow, and the other hybrids' 5 to 16% too wide. Oxides' gaps may be further off.", "relaxation_energies": "Missed. 20 were too large by 0.17 eV on average (53% of the measured mean), as an offset and not a factor, and the other hybrids' were larger still. In GaN about 0.07 eV of that comes from how the measured ones are defined. Changes within a host were good to 28%, and those over 0.1 eV had the right sign in 96% of pairs. Ten phonon energies were 37% too low, largely as they leave out the ions beyond the cell.", "light": "Missed. All 16 energies were too low, by 0.45 eV on average (17%; DD-r²SCAN's missed by 12% and HISS's by 11%) and by up to 1.3 in ZnO, though changes over 0.2 eV within a host all had the right sign. Ten widths in GaN were within 11% on average, but their order was unreliable.", "cross_sections": "Missed badly. 30 of 44 got a value. The 16 that release under three times their relaxation energy were off by a median factor of 10, and by up to 10⁵. The other 14 were off by a median factor of about 6,000, and by up to 10¹⁰ or more, nearly all too low, as were all 7 at attractive centres.", "barriers": "Missed. The cross-sections' own had a value for only 11, which missed by 0.02 eV on average, or as much as their size. Of the 16 classical barriers on the curves, 8 were under 0.1 eV, and the rest were 0.12 to 2.3 eV. So a high barrier or a small cross-section here doesn't show that the real capture is slow."}, "known_error": "A random sample, of 69 levels of 25 defects, was repeated in HSE06 in a cell about twice as large, at one k-point. In gaps over 2 eV the levels moved by 0.3% of the gap on average, the relaxation energies by 1.5% of their mean and the barriers by 5% of theirs. In narrower gaps those were 1.3%, 7% and 27%, the last mostly in a few cases. Cross-sections typically moved under twofold, but at worst by over 10⁵ (in Ge). By the later, fuller set of those repeats, about one in nine distances between the minima, and one in seven Huang–Rhys factors, moved by 10% or more. Searching 26 crossings in all coordinates changed their barriers by about 20% of their mean, and lowered 5 by over 0.1 eV. In a small cell, VASP's HSE06 repeated 172 sums of the two relaxation energies to 0.3% of their mean in the wider gaps, and to 0.5% in the narrower. In one more it ended in another electronic state, and was 55% higher. A barrier that rests on an extended curve is rough. Searching 47 defects again, with three times the random moves, found a state that was over 0.1 eV lower at 5 of their 154 stable charges (3%), all in oxides.", "definitions": "Q is the mass-weighted distance along the straight line from the higher charge's minimum (x = 0) to the lower's (x = 1). A charge's relaxation energy is its energy at the other's structure above its own minimum. Its phonon energy is from the cell's curvature along Q about that minimum, and its Huang–Rhys factor counts the phonons in its relaxation. A barrier on the curves is the least classical energy at which the two states meet, with the carrier at its band's edge. Tunnelling or a crossing off the line can make a real activation energy far lower, and a repulsive centre's field adds to it. Marcus's is (released − λ)²/4λ, for the mean relaxation energy λ, where the two are within twofold. A capture is inverted if it releases more than the final charge's relaxation energy. Light's energies are vertical ones, between the level and that band's edge. They're given where they lie in the gap and both charges keep the carrier on the defect, and don't show that it glows. A width is at half height, for a Gaussian. It takes one vibration along the line for all those in the cell, and so is narrower than they would give wherever soft and stiff ones both take part. A cross-section is for direct capture by many phonons alone, into one final structure, and is the coefficient over √(3kT/m), with the density-of-states mass. It leaves out capture through excited or hydrogen-like states, other vibrations, Auger capture and light, so a real one can be far larger. The carrier is taken to be in its band, though many oxides trap holes by themselves. A host's atom between the sites, with an empty site beside it, has sometimes just swung aside by about 1 Å, with its bonds whole. A small v is a vacancy.", "notes_with_values_in_HSE06_unless_they_name_another_method": ["Some of these results are doubtful; see the notes after them."], "band_gap_eV": {"HSE06": 1.14, "DD-r²SCAN": 1.15, "HISS": 1.42, "r²SCAN": 0.77}, "level_above_valence_band_eV": {"HSE06": 1.01, "DD-r²SCAN": 1.02, "HISS": 1.12, "r²SCAN": 0.87}, "distance_between_the_minima_u½Å": {"HSE06": 1.66, "DD-r²SCAN": 1.53, "HISS": 1.73, "r²SCAN": 1.41}, "longest_move_of_an_atom_Å": {"HSE06": 0.1, "DD-r²SCAN": 0.09, "HISS": 0.1, "r²SCAN": 0.08}, "states": [{"charge": -1, "net_spin_μB": 1, "structure_in_HSE06": "One Ni lies on a 4-fold site of Si, with 4 Si at 2.23 to 2.27 Å.", "relaxation_energy_eV": {"HSE06": 0.13, "DD-r²SCAN": 0.12, "HISS": 0.12, "r²SCAN": 0.1}, "phonon_energy_meV": {"HSE06": 21, "DD-r²SCAN": 21, "HISS": 22, "r²SCAN": 21}, "Huang_Rhys_factor": {"HSE06": 6.2, "DD-r²SCAN": 5.8, "HISS": 5.5, "r²SCAN": 4.7}}, {"charge": -2, "net_spin_μB": 2, "structure_in_HSE06": "One Ni lies on a 4-fold site of Si, with 4 Si at 2.25 to 2.26 Å.", "relaxation_energy_eV": {"HSE06": 0.13, "DD-r²SCAN": 0.12, "HISS": 0.15, "r²SCAN": 0.1}, "phonon_energy_meV": {"HSE06": 20, "DD-r²SCAN": 21, "HISS": 19, "r²SCAN": 21}, "Huang_Rhys_factor": {"HSE06": 6.6, "DD-r²SCAN": 5.8, "HISS": 7.5, "r²SCAN": 4.9}}], "electron_capture": {"reaction": "Ni_Si(-1) + e⁻ → Ni_Si(-2)", "centre": "repulsive", "energy_released_eV": {"HSE06": 0.13, "DD-r²SCAN": 0.13, "HISS": 0.3, "r²SCAN": -0.09}, "barrier_on_the_curves_eV": {"HSE06": 0.0, "DD-r²SCAN": 0.0, "HISS": 0.05, "r²SCAN": 0.09}, "Marcus's_barrier_eV": {"HSE06": 0.0, "DD-r²SCAN": 0.0, "HISS": 0.05, "r²SCAN": 0.09}, "emitted_light_eV": {"HISS": 0.15}, "absorbed_light_that_frees_the_carrier_eV": {"HSE06": 0.26, "DD-r²SCAN": 0.25, "HISS": 0.42}, "doubts_on_the_cross_section": "The coupling was taken at a minimum beyond the stretch over which the curves follow one orbital, so it may be another orbital's.", "direct_multiphonon_cross_section_at_300_K_cm²": {"HSE06": 2.8e-17, "DD-r²SCAN": 2.7e-17, "HISS": 1.4e-17}, "its_range_among_the_hybrids_in_decades": 0.3, "in_HSE06": {"coupling_eV_per_u½Å": 0.0056, "coupling_taken_at": "Ni_Si(-2)", "Sommerfeld_factor_at_300_K": 0.034, "coefficient_at_300_K_cm³_per_s": 5.9e-10, "cross_section_cm²": {"150 K": 1.5e-17, "450 K": 3.5e-17}, "its_activation_energy_near_300_K_eV": 0.02}}, "hole_capture": {"reaction": "Ni_Si(-2) + h⁺ → Ni_Si(-1)", "centre": "attractive", "energy_released_eV": {"HSE06": 1.01, "DD-r²SCAN": 1.02, "HISS": 1.12, "r²SCAN": 0.87}, "barrier_rests_on_an_extended_curve_in": "HSE06, DD-r²SCAN and HISS", "barrier_on_the_curves_eV": {"HSE06": "1.0 to 2.0, by where the extension begins", "DD-r²SCAN": "over 0.5", "HISS": 1.16, "r²SCAN": "not found, as too few points count"}, "Marcus's_barrier_eV": {"HSE06": 1.53, "DD-r²SCAN": 1.66, "HISS": 1.85, "r²SCAN": 1.5}, "emitted_light_eV": {"HSE06": 0.88, "DD-r²SCAN": 0.89, "HISS": 1.01, "r²SCAN": 0.77}, "its_width_at_0_K_eV": {"DD-r²SCAN": 0.12, "r²SCAN": 0.1}, "absorbed_light_that_frees_the_carrier_eV": {"DD-r²SCAN": 1.13, "HISS": 1.27}, "doubts_on_the_cross_section": "An attractive centre often captures much faster through its hydrogen-like states.", "direct_multiphonon_cross_section_at_300_K_cm²": {"HISS": "under 1e-24"}, "in_HSE06": {"coupling_eV_per_u½Å": 0.017, "coupling_taken_at": "Ni_Si(-1)", "Sommerfeld_factor_at_300_K": 14.0}}, "agreement_between_methods": {"the_level_lies": {"in the gap's upper half": "HSE06, DD-r²SCAN and HISS", "outside the gap": "r²SCAN"}, "the_electron's_capture_is": {"not inverted": "HSE06 and r²SCAN", "inverted": "DD-r²SCAN and HISS"}, "the_hole's_capture_is": {"inverted": "HSE06, DD-r²SCAN, HISS and r²SCAN"}, "range_of_λ_among_the_hybrids_as_percent_of_its_mean": 10}, "atoms_in_HSE06": {"orbital_that_takes_the_carrier": "By Löwdin's projections at x = 0.5 and one k-point, which can make like atoms differ, it has 16% on Ni1 (mostly d), 14% on Si3 (mostly p), 11% on Si1 (mostly p), 10% on Si2 (mostly p) and 8% on Si4 (mostly p), and 7% on the half of the atoms that is furthest from the defect.", "bonds_and_near_distances_that_change_most_Å_from_-1_to_-2": ["Si6–Si2 2.386 → 2.357", "Si5–Si1 2.386 → 2.357", "Si8–Si2 2.386 → 2.357", "Si7–Si1 2.386 → 2.357", "Si4–Si10 2.387 → 2.365", "Si4–Si9 2.387 → 2.365"], "columns": "atom | place at x = 0, in Å from the defect's middle | move to x = 1, in Å | moments at x = 0 and 1, in μB", "nearest_atoms": ["Ni1 | 0.00 0.00 0.00 | 0.00 0.03 0.00 | 0.59 1.05", "Si1 | -1.42 -0.96 1.42 | 0.03 -0.09 -0.03 | 0.01 0.07", "Si2 | 1.42 -0.96 -1.42 | -0.03 -0.09 0.03 | 0.01 0.07", "Si3 | 1.28 1.38 1.28 | -0.04 0.08 -0.04 | 0.07 0.10", "Si4 | -1.28 1.38 -1.28 | 0.04 0.08 0.04 | 0.07 0.10", "Si5 | -0.04 -2.43 2.69 | -0.01 -0.04 0.01 | 0.01 0.03", "Si6 | 2.69 -2.43 -0.04 | 0.01 -0.04 -0.01 | 0.01 0.03", "Si7 | -2.70 -2.43 0.04 | -0.01 -0.04 0.01 | 0.01 0.03", "Si8 | 0.04 -2.43 -2.70 | 0.01 -0.04 -0.01 | 0.01 0.03", "Si9 | -0.01 2.85 -2.67 | -0.01 0.04 -0.01 | 0.00 0.02", "Si10 | -2.67 2.85 -0.01 | -0.01 0.04 -0.01 | 0.00 0.02"]}, "curves_in_HSE06": {"columns": "x | Q in u½Å | the cell's energy in eV above its own minimum, of Ni_Si(-1) | of Ni_Si(-2). Brackets mark a point that the curve leaves out, as one charge's electrons are changing their state there or before it, and a dash one that wasn't obtained.", "points": ["-4.24 | -7.02 | 2.596 | –", "-3.12 | -5.16 | 1.400 | (2.025)", "-2.05 | -3.40 | 0.604 | 1.200", "-1.01 | -1.67 | 0.143 | 0.521", "0.00 | 0.00 | 0.000 | 0.128", "0.25 | 0.41 | 0.009 | 0.072", "0.50 | 0.83 | 0.035 | 0.032", "0.75 | 1.24 | 0.078 | 0.008", "1.00 | 1.66 | (0.128) | 0.000", "2.05 | 3.40 | (0.295) | 0.135", "3.23 | 5.36 | – | 0.471", "5.36 | 8.88 | – | 1.877", "6.04 | 10.01 | – | 2.596"]}, "host_crystal": {"primitive_cell_Å": ["0.0000 2.7221 -2.7221", "-2.7221 -2.7221 0.0000", "0.0000 2.7221 2.7221"], "supercell_matrix": [[-3, -6, -3], [-3, 0, 3], [-3, 0, -3]], "nearest_image_Å": 16.3, "means_over_directions_in_HSE06": {"optical_permittivity": 11.22, "static_permittivity": 11.2}, "masses_of_one_band_and_valley_in_HSE06": {"electron": {"density_of_states": 0.32, "harmonic_mean": 0.26}, "hole": {"density_of_states": 0.57, "harmonic_mean": 0.22}}}, "notes_on_the_results": {"notes_with_values_in_HSE06_unless_they_name_another_method": ["The search's lowest Ni_Si(-1) in HSE06 had three unpaired electrons. A distorted one with a single unpaired electron was chosen by hand instead, as the likelier real state.", "In HSE06 the range of the hole's barrier includes an extension from a point at which two orbitals seem to mix, which tends to be too high.", "In HSE06 and HISS the carrier changes its orbital on the defect between the minima. The curves keep to one orbital, so barriers beyond that change are less sure.", "In r²SCAN the level lies outside the gap, so one of the two charges would give up its carrier to a band."]}, "run_times": ["HSE06 relaxation and search for lower electronic states in our DFT code, 3 runs (216 atoms): 42 to 73 s each on one H200.", "HSE06 in our DFT code: both charges' relaxations, the points of both curves, and the searches for lower electronic states (216 atoms): 570 s on one H200.", "HSE06 relaxation of the perfect supercell, and band edges in the primitive cell, in our DFT code (216 atoms): 15 s on one H200.", "HSE06 electron–phonon couplings with the band edges in our DFT code (216 atoms): 402 s on one H200.", "DD-r²SCAN in our DFT code: both charges' relaxations, the points of both curves, and the searches for lower electronic states (216 atoms): 914 s on one H200.", "DD-r²SCAN relaxation of the perfect supercell, and band edges in the primitive cell, in our DFT code (216 atoms): 21 s on one H100.", "HISS in our DFT code: both charges' relaxations, the points of both curves, and the searches for lower electronic states (216 atoms): 602 s on one H200.", "HISS relaxation of the perfect supercell, and band edges in the primitive cell, in our DFT code (216 atoms): 27 s on one H200.", "r²SCAN in our DFT code: both charges' relaxations, the points of both curves, and the searches for lower electronic states (216 atoms): 4,286 s on 32 vCPUs (Intel Xeon).", "r²SCAN relaxation of the perfect supercell, and band edges in the primitive cell, in our DFT code (216 atoms): 62 s on 32 vCPUs (AMD EPYC)."]}